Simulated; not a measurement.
{"step": "AlH3(N(CH3)3)* → AlH2(N(CH3)3)* + H*", "covered_by": "Rh*, 16 in the cell, or 15.8 a nm²", "face": "RhAl(110)", "about": "Part of a network of reactions for the thermal atomic layer deposition of RhAl on itself. The slab was cut from the crystal at rev-vdW-DF2's lattice (a = 2.990 Å), and is 6.4 Å thick, with its lowest 50% of atoms held and Al and Rh outermost. In rev-vdW-DF2 it had the lowest surface energy of 8 endings of 5 low-index faces that aren't polar, each in its smallest cell, at chemical potentials midway between those of the film's equilibria with its two neighbouring solids. In rev-vdW-DF2's tests of this slab with Cl, CO and an adatom, a finer k-mesh than the energies' moved an energy of adsorption by up to 0.04 eV (2.3%), a wider cell (where the site was the same) by 0.009 eV (0.5%), and more held layers by 0.06 eV (3.7%), where the percentages are of those energies' mean size.", "method": "Plane-wave PAW DFT in our DFT code. rev-vdW-DF2 made the structures and vibrations, from starts that learned potentials proposed, and r²SCAN+rVV10, optB88-vdW and RPBE are single points on those structures. optB88-vdW is close kin to rev-vdW-DF2, so their agreement shows little. RPBE has no dispersion, so it binds large fragments too weakly, to the slab and to each other. A star marks what is adsorbed. Energies are electronic, with no zero-point energy unless they say so. PET-MAD ran with D3 dispersion. The slab is Al32Rh32, with its lowest 32 atoms held, in a cell of 1.01 nm² by 27.5 Å, with a dipole correction. Its k-mesh is 2×2 shifted for structures and 3×3 for energies, which are extrapolated from a Gaussian smearing of 0.2 eV. Each energy had a search for lower electronic states. rev-vdW-DF2's also tested for a magnet, and the other methods have spin only where it found one. In a bond or a structure the slab's atoms are marked (s) and the layer's (l), and z is from the slab's highest atom under the layer alone. Atoms count as bonded within 1.22 times the sum of their covalent radii plus 0.1 Å, and hollows of different stacking aren't told apart. Wavenumbers are with the slab held still, so by the reduced mass the stretch of a bond to one of its atoms is too low, by up to about half where that atom is much the lighter. The layer is held still too, so the stretch of a heavy atom's bond to one of its light atoms can be several times too low. The layer serves as the surface. Its atoms stay near their places in the lowest arrangement found in which all touch the slab, and none of the slab's moves by over about 1.8 Å. Each energy is taken against that layer alone. Whatever the equation names is added to the whole layer. Whether such a layer would form, or last at a process's temperature, isn't tested here. Each reactant and product is at its lowest found, in a cell of its own with the whole layer. But AlH3(N(CH3)3)* was sought by landing the free molecule, so a lower form may lie behind a barrier. A path may pass through such a form, and the values still count from the given one.", "the_layer_alone_in_rev-vdW-DF2": {"copies_by_their_bonds": {"Rh to 1 Al and 2 Rh": 6, "Rh to 2 Al and 1 Rh": 6, "Rh to 2 Al and 2 Rh": 4}, "contacts_of_bonding_length_between_copies": {"Rh–Rh": 44}}, "search": "The learned potential PET-MAD began 18 scans and 40 guesses with the bonds half made, and refined the lowest. Another search began from a low pose of AlH3(N(CH3)3)* that DFT had relaxed. DFT tried only the lowest few paths, and a lower one may exist. Moves between sites are taken to be faster than the step.", "known_errors": ["Against 15 barriers of small molecules on Ru, Rh, Ir and NiAl, derived from measurements (three are those of functionals that match molecular beams, one of them RPBE), the mean absolute error was 0.41 eV (46% of the mean size) in rev-vdW-DF2, 0.50 (55%) in r²SCAN+rVV10, 0.35 (39%) in optB88-vdW and 0.16 (18%) in RPBE. On average rev-vdW-DF2 put the 7 from the gas 0.56 eV (77%) too low, the 5 splittings on the surface 0.29 eV (31%) too low and the 3 recombinations 0.28 eV (22%) too high. In rev-vdW-DF2, 29 differences between them of over 0.2 eV (0.87 on average) were 58% off, and 86% had the right sign. So rev-vdW-DF2 missed our pass mark (0.2 eV and 25%, with differences under 50% off and 85% right in sign). RPBE met it. Trends between faces are barely tested. No measured case had a halogen, a precursor or a large ligand, or was on Mo or a silicide.", "In all 26 whole reactions that were checked against tabulated enthalpies (of metal halides, carbonyls and RuO₄), all four methods put the way from the gaseous precursor to the film too far uphill, by a mean 1.6 to 1.9 eV a molecule (47% to 57% of the mean size). Their spread doesn't show this error, and how it's shared among the steps is unknown.", "That check is of clean faces. Among spectators only two values were checked, water's binding among O on Ru and CO's barrier to burning among O on Rh (with 0.44 of a layer, against the measured 0.5), and the mean absolute error was 0.18 eV (20% of the mean size) in rev-vdW-DF2, 0.33 (37%) in r²SCAN+rVV10, 0.18 (21%) in optB88-vdW and 0.27 (30%) in RPBE. These are too few for a pass.", "A lower arrangement may exist. A fragment that is no step's reactant has seldom had such a start.", "Of 161 random states and tops on covered faces, a search twice as long from another seed found one lower by over 0.1 eV for 29 (18%), by 1.12 eV at most, and only a higher one for 25. It found one for 1 of the 2 that had none.", "In 14 random cases with no spin in the narrower cells, VASP's r²SCAN+rVV10 gave the saddles' heights over their two ends within 0.008 eV of this program's on average (1.0% of their mean size), and 0.04 eV at worst."], "outcome": "The top is a saddle that was converged on DFT's forces, with a negative curvature along its mode. DFT relaxations from its two sides gave the structures before and after it. Those could stop at 0.05 eV/Å, so either may be a shelf and no true minimum.", "top_above_the_reactants_eV": {"covered": {"rev-vdW-DF2": 0.03, "r²SCAN+rVV10": 0.04, "optB88-vdW": 0.05, "RPBE": 0.06, "range": "0.03 eV, of values near zero (0.02 eV without RPBE)"}}, "top_above_the_free_molecule_eV": {"covered": {"rev-vdW-DF2": -3.69, "r²SCAN+rVV10": -4.23, "optB88-vdW": -3.51, "RPBE": -2.52, "range": "1.71 eV, 49% of their mean size (0.72 eV without RPBE)", "signs": "agree"}, "clean": {"rev-vdW-DF2": -3.11, "r²SCAN+rVV10": -3.56, "optB88-vdW": -2.95, "RPBE": -2.17}}, "rise_of_the_top_from_the_clean_face_eV": {"rev-vdW-DF2": -0.58, "r²SCAN+rVV10": -0.67, "optB88-vdW": -0.57, "RPBE": -0.35, "range": "0.32 eV, 59% of their mean size (0.10 eV without RPBE)", "signs": "agree"}, "rates": {"about": "By transition-state theory, at kT/h over the highest in free energy of the top and the two sides, with no tunnelling, diffusion or count of equivalent paths. Where two fragments meet, a constant is per site, and is to be multiplied by both coverages. The adsorbate's atoms vibrate harmonically on a rigid slab, with imaginary modes and those under 50 cm⁻¹ raised to that, which understates the entropy of what is loosely bound. They leave out the layer's own vibrations and the entropy of its arrangements. The products apart have no energy here, so no rise to them is counted.", "°C": [200, 300, 400], "forward": {"rev-vdW-DF2_zero_point_change_to_the_top_eV": -0.04, "rev-vdW-DF2_prefactor_over_the_top_at_300_°C_per_s": "7.8e+12", "log10_rate_constant_per_s": {"rev-vdW-DF2": [13.0, 13.0, 13.0], "r²SCAN+rVV10": [12.9, 12.9, 12.9], "optB88-vdW": [12.7, 12.8, 12.8], "RPBE": [12.6, 12.7, 12.8], "range": [0.4, 0.3, 0.2], "range_without_RPBE": [0.3, 0.2, 0.2]}}, "from_the_gas": {"about": "Of an ideal gas that is trapped at every collision, and then either leaves or takes this step, on 15 sites a nm².", "collisions_per_site_and_s_at_10_Pa": [8600.0, 7800.0, 7200.0], "log10_chance_per_collision": {"rev-vdW-DF2": [0.0, 0.0, 0.0], "r²SCAN+rVV10": [0.0, 0.0, 0.0], "optB88-vdW": [0.0, 0.0, 0.0], "RPBE": [0.0, 0.0, 0.0], "range": [0.0, 0.0, 0.0], "range_without_RPBE": [0.0, 0.0, 0.0]}}}, "in_rev-vdW-DF2": {"apart": {"AlH3(N(CH3)3)*": "Al to 3 Rh; H to 1 Rh (×3)", "H*": "H to 3 Rh"}, "along_the_path": {"before": {"eV_against_the_top_on_the_structures_mesh": -0.01, "parting_Al1–H17_Å": 1.92, "bonded": "Al to 3 Rh; H to 1 Rh (×3)"}, "top": {"eV_against_the_top_on_the_structures_mesh": 0.0, "parting_Al1–H17_Å": 2.07, "bonded": "Al to 3 Rh; H to 1 Rh (×3)"}, "after": {"eV_against_the_top_on_the_structures_mesh": -0.09, "parting_Al1–H17_Å": 2.81, "bonded": "Al to 3 Rh; H to 1 Rh (×2); H to 3 Rh"}}, "at_the_top": {"bonds_to_the_slab_Å": {"Al1–Rh(l)": [2.37, 2.38, 2.39], "H15–Rh(l)": [1.67], "H16–Rh(l)": [1.68], "H17–Rh(l)": [1.64]}, "own_bonds_Å": {"Al1–N6": 2.0, "C2–N6": 1.49, "N6–C7": 1.49, "N6–C11": 1.49, "Al1–H15": 1.85, "Al1–H16": 1.85}, "bader_charge_e": 1.1, "bader_charges_e": {"Al1": 2.17, "C2": 0.28, "N6": -1.15, "C7": 0.27, "C11": 0.28}, "work_function_eV": {"the_layer_alone": 5.35, "with_it": 2.96}, "wavenumbers_cm-1": "259i 46 48 67 150 166 181 233 270 277 287 293 333 355 406 410 413 536 550 799 892 917 973 978 1036 1085 1086 1223 1225 1226 1393 1394 1425 1433 1434 1435 1452 1454 1465 1598 1627 1747 2930 2933 2938 3014 3016 3020 3038 3045 3046", "structure_Å": "Al1 0.00 0.00 3.85; C2 0.24 1.72 6.14; H3 -0.75 2.12 5.86; H4 0.40 1.86 7.22; H5 1.01 2.26 5.58; N6 0.30 0.27 5.81; C7 1.66 -0.26 6.12; H8 2.41 0.28 5.52; H9 1.70 -1.33 5.85; H10 1.87 -0.13 7.19; C11 -0.73 -0.47 6.58; H12 -1.72 -0.08 6.32; H13 -0.55 -0.34 7.66; H14 -0.68 -1.53 6.32; H15 -1.63 0.88 3.78; H16 -0.30 -1.82 3.98; H17 1.18 1.65 3.45; Rh(l) -0.04 -1.84 2.33; Rh(l) 1.37 0.78 2.07; Rh(l) -1.43 0.81 2.13"}}, "doubts": ["Some of these results are doubtful; see the notes after them."], "notes_on_the_results": {"doubts": ["In rev-vdW-DF2 1 of 5 starts of AlH3(N(CH3)3)* didn't stay as they were. The lowest of those became AlH(N(CH3)3)* + 2 H*, 0.79 eV below the given state, which may be short-lived.", "On PET-MAD 77 of 112 starts of AlH3(N(CH3)3)* broke up, so it may split as it lands. Its state is only the lowest that stayed whole."]}, "run_times": ["a search for a fragment's layers with the learned potential PET-MAD (88 atoms): 1,387 s on 16 vCPUs (AMD EPYC).", "anneals by molecular dynamics, and relaxations with a learned potential, and not DFT (80 atoms): 131 s on one shared H100.", "relaxations with a learned potential, and not DFT (80 atoms): 2 s on one shared H100.", "rev-vdW-DF2 relaxation of a slab in our DFT code, 5 runs (80 atoms): 70 to 222 s each on 16 vCPUs (AMD EPYC, Intel Xeon).", "rev-vdW-DF2 single point on a slab in our DFT code, with a search for lower electronic states, 4 runs (80 to 97 atoms): 17 to 649 s each on 16 vCPUs (AMD EPYC, Intel Xeon).", "a search for a fragment's poses with the learned potential PET-MAD (97 atoms): 935 s on 16 vCPUs (AMD EPYC).", "a search for a step's saddles with the learned potential PET-MAD, 2 runs (97 atoms): 1,528 to 2,811 s each on 16 vCPUs (Intel Xeon).", "rev-vdW-DF2 search for a saddle and its ends in our DFT code, with the learned potential PET-MAD choosing the steps, 3 runs (97 atoms): 1,910 to 5,419 s each on 16 vCPUs (Intel Xeon).", "r²SCAN+rVV10 single point on a slab in our DFT code, with a search for lower electronic states, 2 runs (80 to 97 atoms): 242 to 279 s each on 16 vCPUs (Intel Xeon).", "optB88-vdW single point on a slab in our DFT code, with a search for lower electronic states, 2 runs (80 to 97 atoms): 35 to 106 s each on 16 vCPUs (AMD EPYC, Intel Xeon).", "RPBE single point on a slab in our DFT code, with a search for lower electronic states, 2 runs (80 to 97 atoms): 33 to 36 s each on 16 vCPUs (AMD EPYC).", "rev-vdW-DF2 relaxation of a held top in our DFT code, with the learned potential PET-MAD choosing the steps, 2 runs (97 atoms): 72 to 148 s each on 16 vCPUs (AMD EPYC, Intel Xeon).", "rev-vdW-DF2 force constants of an adsorbate by finite differences in our DFT code, 3 runs (97 atoms): 376 to 517 s each on 16 vCPUs (AMD EPYC)."]}